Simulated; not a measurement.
{"formula": "Pd5SnSe2", "space_group": "I4/mmm", "property": "one free layer's structure and bands, and the energy to peel it off the crystal", "method": {"name": "r²SCAN+rVV10", "program": "dft", "known_error": "In our tests its exfoliation energies lay within the wide scatter of measurements for three crystals and 35% under the one measurement for a fourth, and of gapless layers only graphene has been compared, whose work function it put 0.3 eV too low."}, "notes": ["The layer's values leave out spin–orbit coupling.", "The shortest contact between the crystal's layers is Se–Se.", "The layer was relaxed with about 14 Å of vacuum between its images, keeping its symmetry, and wasn't tested for distortions or unstable vibrations. Its cell is converged to about 0.3% by its stress, with any steps made between relaxations in fixed cells.", "The space group and the ground state are the bulk crystal's, as are the sizes of the errors in the later notes, though their warnings about the method hold for the layer too."], "values": {"exfoliation_energy_meV_per_Å2": 34.8, "exfoliation_energy_meV_per_atom": 69, "layer_band_gap_eV": 0.0, "layer_states_at_fermi_level_per_eV_per_atom": 0.47, "layer_work_function_eV": 5.04, "layer_magnetic_order": "none", "layer_thickness_between_outermost_nuclei_Å": 6.99, "layer_strain_when_freed_percent": 0.0, "layer_spacing_in_the_crystal_Å": 9.12, "shortest_contact_between_layers_Å": 3.51}, "structure": {"free_layer": {"layer_group_in_its_standard_setting": "p4/mmm", "cell": {"a": 3.973, "b": 3.973, "gamma": 90.0}, "columns": ["element", "x", "y", "height_Å"], "atoms": [["Pd", 0.0, 0.5, -1.988], ["Pd", 0.5, 0.0, -1.988], ["Pd", 0.0, 0.0, 0.0], ["Pd", 0.0, 0.5, 1.988], ["Pd", 0.5, 0.0, 1.988], ["Sn", 0.5, 0.5, 0.0], ["Se", 0.0, 0.0, -3.497], ["Se", 0.0, 0.0, 3.497]], "relaxed_in": "r²SCAN+rVV10"}, "bulk_crystal": {"cell": {"a": 3.973, "c": 18.245}, "sites": [["Pd", "2a", 0, 0, 0], ["Pd", "8g", 0, 0.5, 0.1091], ["Sn", "2b", 0, 0, 0.5], ["Se", "4e", 0, 0, 0.1923]], "relaxed_in": "r²SCAN+rVV10", "starting_structure": "a calculated one from the Alexandria database"}}, "ground_state": {"method": "r²SCAN+rVV10", "program": "dft", "energy_above_hull_meV_per_atom": 31, "magnetic_order": "none"}, "run_times": {"this_property": ["r²SCAN+rVV10 single point, 4 runs (8 atoms): from 11 s (196 k-points, spin-polarised, cell with vacuum) to 35 s (1,568 k-points) on 16 vCPUs (AMD EPYC), summing to 88 s.", "r²SCAN+rVV10 single point, 2 runs (8 atoms, 196 k-points, cell with vacuum): 19 to 21 s each on 4 vCPUs (AMD EPYC).", "r²SCAN+rVV10 relaxation in a fixed cell, 2 runs (8 atoms, 196 k-points, cell with vacuum, 4 steps): 12 to 13 s each on 16 vCPUs (AMD EPYC).", "r²SCAN+rVV10 single point with band energies (8 atoms, 196 k-points, bands at 96 k-points, cell with vacuum): 12 s on 16 vCPUs (AMD EPYC).", "Together these used 36 vCPU-minutes."]}}